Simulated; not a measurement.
{"formula": "YFeGa2", "space_group": "Cmmm", "property": "relaxed structure and formation energy", "method": {"name": "r²SCAN", "program": "dft", "known_error": "On magnetic metals in our tests, it missed measured formation enthalpies by 0.08 eV per atom and volumes by 2% on average. Its competing phases and elements may have used any of our builds. Put on one zero, their energies agreed within 0.13 meV per atom in nine of ten, but about one magnetic run in fifty ended in another state."}, "notes": ["A learned potential took the relaxation's first steps, and DFT finished it. No distortion of lower symmetry was looked for, except any that an order of spins or orbitals brings, so the crystal may be unstable against one.", "The hull is built from a list of measured and predicted phases of these elements, in the same method. Most of those were relaxed by a learned potential and then loosely by DFT, which in a few left the potential's cell as it was.", "In our tests the cohesive energies of 22 transition metals missed by 0.4 eV per atom on average, and a compound carries its elements' errors in proportion.", "The states at the Fermi level are averaged over about 0.1 eV.", "A label such as Ga1 counts that element's sites, in the structure's order.", "The formation energy is relative to hcp Y (ferromagnetic in r²SCAN, unlike the real metal; the moments lower that metal by about 40 meV per Y atom), ferromagnetic bcc Fe and α-Ga.", "r²SCAN puts the magnetic metals Cr, Fe and Co too low in energy beside many of their compounds, so one that has been made can seem unstable, most of all where that element is among its competing phases. In our tests, the formation energies of CoSb, Co₂P, Zr₂Co, HfCo₂, FeGe, FeSi and Cr₃Si lay about 0.1 to 0.2 eV per atom above measured ones, but those of Pt's alloys with Cr or Fe (CrPt₃, FePt, FePt₃ and Fe₃Pt) lay about as far below.", "r²SCAN can give a metal moments that are too large, or that the real one lacks, and can choose the wrong order."], "structure": {"cell": {"a": 4.116, "b": 17.557, "c": 4.138}, "sites": [["Y", "4i", 0, 0.3545, 0], ["Fe", "4j", 0, 0.0738, 0.5], ["Ga", "2a", 0, 0, 0], ["Ga", "2c", 0.5, 0, 0.5], ["Ga", "4j", 0, 0.2109, 0.5]], "relaxed_in": "r²SCAN", "before_relaxation": {"source": "a calculated one from the Open Quantum Materials Database", "space_group": "Cmmm", "cell": {"a": 4.11, "b": 17.832, "c": 4.027}, "sites": [["Y", "4i", 0, 0.3568, 0], ["Fe", "4j", 0, 0.0741, 0.5], ["Ga", "2a", 0, 0, 0], ["Ga", "2c", 0.5, 0, 0.5], ["Ga", "4j", 0, 0.2091, 0.5]]}}, "values": {"formation_energy_eV_per_atom": -0.438, "energy_above_hull_meV_per_atom": 142, "cohesive_energy_eV_per_atom": 4.05, "band_gap_eV": 0.0, "states_at_fermi_level_per_eV_per_atom": 0.46, "unenhanced_sommerfeld_coefficient_mJ_per_K2_per_mol_of_atoms": 1.08, "density_g_per_cm3": 6.31, "volume_Å3_per_atom": 18.69, "magnetic_order": "antiferromagnetic", "kind_of_order_is_decided_in_this_method": true, "net_moment_μB_per_formula_unit": 0.0, "dimensions_of_bonding": 3, "is_polar": false, "nearest_neighbours_Å": {"Fe–Ga": 2.41, "Y–Ga": 3.14}, "neighbours": {"Y": "10 Ga at 3.14 to 3.29 Å and 4 Fe at 3.18 Å", "Fe": "5 Ga (1 at 2.41, 2 at 2.43 and 2 at 2.44 Å), 1 Fe at 2.59 Å and 4 Y at 3.18 Å", "Ga1": "4 Fe at 2.44 Å, 4 Ga at 2.92 Å and 4 Y at 3.28 Å", "Ga2": "4 Fe at 2.43 Å, 4 Ga at 2.92 Å and 4 Y at 3.29 Å", "Ga3": "1 Fe at 2.41 Å, 2 Ga at 2.47 Å and 6 Y (4 at 3.14 and 2 at 3.26 Å)"}, "lowest_mixture_of_other_formulas": [{"formula": "YGa2", "space_group": "P6/mmm", "share_of_atoms": 0.75, "formation_energy_eV_per_atom": -0.773, "structure_is_from": "the Materials Project"}, {"formula": "Fe", "share_of_atoms": 0.25}], "energy_above_that_mixture_meV_per_atom": 142}, "notes_on_the_results": {"notes": ["Another structure of this formula, one built by analogy with a form of YNiGa₂, in space group Cmcm, lies 19 meV per atom above the crystal."]}, "run_times": {"relaxation_and_ground_state": ["The learned potential PET-OMat, first guess at the structure, which DFT may not use (8 atoms): 7 s on 4 vCPUs (Intel Xeon).", "r²SCAN single point, 10 runs (8 atoms): from 11 s (64 k-points, spin-polarised) to 69 s (270 k-points, spin-polarised, light settings) on 4 vCPUs (Intel Xeon), summing to 5.4 min.", "r²SCAN single point, 16 runs (spin-polarised): from 10 s (16 atoms, 160 k-points, light settings) to 42 s (16 atoms, 288 k-points) on 16 vCPUs, summing to 5.4 min.", "r²SCAN relaxation, 5 runs (spin-polarised): from 14 s (8 atoms, 270 k-points, 6 steps) to 62 s (16 atoms, 147 k-points, 6 steps) on 16 vCPUs, summing to 2.9 min.", "r²SCAN single point with band energies (16 atoms, 288 k-points, bands at 170 k-points, spin-polarised): 31 s on 16 vCPUs (AMD EPYC).", "Together these used 2.7 vCPU-hours."]}}